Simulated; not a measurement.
{"material": "amorphous SiO₂/largely crystalline HfO₂ with an oxide layer of Ge", "family": "dipole layers between amorphous silica and largely crystalline hafnia", "design": {"dopant": "Ge", "codopant": null, "share": 50}, "added_cations_1e14_per_cm2": {"Ge": 7.26}, "method": "Learned potentials made this structure. NEP89 quenched the two films, and PET-MAD relaxed them, and then, with every mass set to 25 u, melted the middle of the stack at 5000 K, held it at 3200 K for 4.5 ps, cooled it to 1400 K in 9 ps and then to 100 K, and relaxed it. r²SCAN at 500 eV (PAW, Γ point, dipole correction) then relaxed it for up to 12 steps, towards 0.12 eV/Å. Atoms tagged 0 stayed where the potentials put them, and those tagged 2 moved as one body. The undoped stacks' and crystalline oxides' values were calculated beforehand in the DFT code, with the same PAW files. A threshold shift is the vacuum step of a blank, which is the same stack with a layer of HfO₂, less this stack's.", "check_against_measurements": "This method missed its check: for six elements, differences between mean shifts were 0.32 V off, where 0.25 was allowed and predicting no change gives 0.44. That supports a large change's direction, and not its size. The other quantities are unchecked. No measured shift was compared for Ge.", "limits": "There is no silicon channel, gate metal or fixed charge, and the layer was put at the interface by hand. The potentials have no explicit long-range electrostatics. PET-MAD's energies favour large dipoles more than r²SCAN's do, so it probably exaggerates differences between layers. The slab's free faces can set its gap. The melt's height is fixed by an assumed volume for each oxide, which the added thickness mostly repeats.", "note": "This is one small glass. Its step scatters from glass to glass by 0.6 to 1.2 V, depending on the layer, so only the mean of many is a prediction. A state's shares are as the DFT code divides it among the atoms, and another division would give other shares.", "zero_of_the_shifts": "The blank only adds HfO₂ to HfO₂, which should shift nothing, yet its vacuum step lies 0.26 ± 0.05 V from that of the stack with no layer, for an unknown cause. So the zero of these shifts is unsure by about that much, and those from the blank were mostly more negative than the measured ones.", "threshold_shift_of_all_cells_V": {"mean": 0.011, "standard_error": 0.078, "cells": 122, "mean_from_the_stack_with_no_layer": 0.277}, "left_out_of_the_mean_because": "the gap was under 0.2 eV", "r2SCAN": {"vacuum_step_hafnia_less_silica_eV": -1.347, "slab_gap_eV": 0.007, "highest_filled_state_shares": {"O": 0.95, "Si": 0.0, "Hf": 0.05, "Ge": 0.0}, "lowest_empty_state_shares": {"O": 0.81, "Si": 0.01, "Hf": 0.03, "Ge": 0.15}, "threshold_shift_V": -0.297, "largest_force_left_eV_per_angstrom": 0.113, "dopants": {"Ge": {"effective_coordination_number": 3.95, "oxygen_bond_angstrom": 1.788, "share_of_its_oxygens_on_Si": 0.43, "share_of_its_oxygens_on_Hf": 0.54}}, "Si_O_Si_bridges": 39, "oxygens_on_one_Si": 18, "O_O_bonds": 0}, "structure_from_the_learned_potentials": {"cell_angstrom": [10.5, 10.5, 29.0], "elements": "O O O O O O Si Si Si O O O Si O Si Si Si Si O O O O O Si O O O Si O O Si O O O Si O O O Si O O Si O O O O O Si Si O Si O O O O O Si O O Si O Si O Si Si Si O O Si O O O O Hf Hf O Hf Hf O O Hf O O O Hf O O O O O O O Hf O Hf O O O O O Hf Hf O O O Hf Hf Hf O Hf O Hf O O O Hf O Hf O O O O O Hf O O O O O Hf O O Hf O Hf O O O Hf O O Hf Hf O O Ge Ge Ge O Ge O O O O O O Ge O O O Ge O O Ge O O Ge O", "tags": "110011000000110100011000011101011011011011000001000010111000010101010111122221121222212121222121212221222112111121121212212111122212111111112212111111111111111111111111", "positions_angstrom": [[0.669, 6.86, 12.181], [3.716, 5.45, 10.663], [2.245, 6.961, 5.878], [9.739, 0.756, 5.091], [3.742, 0.58, 9.482], [9.768, 2.031, 13.078], [4.377, 3.445, 6.659], [8.325, 4.834, 6.44], [2.793, 5.748, 6.806], [3.972, 4.904, 6.027], [1.731, 2.239, 8.73], [9.006, 8.667, 5.419], [4.036, 7.741, 17.523], [5.121, 9.188, 12.436], [6.05, 4.673, 8.668], [8.986, 3.442, 12.925], [5.438, 9.182, 6.496], [8.047, 7.608, 6.216], [8.058, 1.578, 6.862], [1.26, 4.799, 10.549], [4.097, 7.933, 10.374], [2.16, 9.079, 7.629], [0.265, 2.458, 6.668], [9.608, 6.411, 8.451], [4.755, 3.789, 8.22], [6.575, 3.982, 9.996], [1.24, 8.594, 14.483], [1.102, 10.048, 11.183], [3.973, 8.956, 5.82], [9.884, 4.634, 12.317], [6.451, 1.424, 6.74], [5.466, 2.314, 11.881], [8.994, 2.307, 16.676], [10.213, 9.863, 7.298], [0.076, 5.637, 11.282], [1.553, 1.076, 10.962], [1.187, 9.284, 5.221], [5.663, 6.194, 9.089], [2.675, 4.344, 11.213], [9.506, 5.06, 7.552], [9.571, 6.105, 10.056], [9.001, 6.686, 17.081], [5.422, 9.258, 8.139], [1.712, 4.614, 7.278], [3.032, 2.526, 6.546], [6.487, 8.022, 6.089], [5.645, 2.652, 6.028], [4.148, 6.54, 9.547], [9.346, 2.083, 6.002], [3.34, 6.514, 8.119], [2.411, 8.58, 6.093], [6.914, 4.845, 7.286], [9.356, 10.483, 14.74], [8.411, 7.38, 7.825], [0.63, 9.438, 9.759], [10.328, 9.938, 12.138], [2.633, 1.682, 9.937], [0.404, 7.352, 8.222], [8.251, 6.157, 5.503], [1.647, 2.975, 7.3], [6.047, 0.08, 5.936], [3.756, 8.442, 11.907], [5.942, 1.275, 8.273], [6.432, 3.553, 11.557], [10.173, 9.781, 5.677], [5.26, 0.081, 9.116], [8.738, 3.546, 5.518], [6.12, 10.343, 10.438], [0.667, 8.96, 8.242], [5.789, 4.789, 15.616], [2.428, 9.347, 11.768], [6.778, 9.494, 15.616], [1.591, 6.467, 19.883], [2.059, 4.39, 22.376], [9.056, 4.384, 22.382], [0.308, 0.248, 22.085], [0.313, 6.973, 23.478], [5.432, 0.256, 18.782], [5.586, 1.837, 20.004], [7.311, 5.499, 22.098], [0.112, 9.414, 15.936], [7.311, 0.25, 22.091], [5.562, 5.83, 23.909], [0.292, 2.97, 21.894], [3.809, 1.72, 23.477], [9.677, 6.898, 18.521], [2.058, 0.58, 23.895], [1.951, 0.308, 16.439], [5.556, 3.018, 23.862], [1.876, 9.45, 20.213], [2.068, 8.273, 23.841], [3.827, 8.222, 21.889], [0.304, 1.722, 23.477], [7.311, 6.9, 17.037], [3.818, 6.975, 23.477], [0.508, 9.303, 18.078], [9.063, 8.27, 23.855], [5.574, 4.258, 20.302], [2.064, 5.833, 23.901], [2.051, 3.02, 23.844], [5.563, 9.635, 22.373], [9.36, 0.277, 18.853], [9.059, 0.575, 23.902], [3.812, 0.25, 22.083], [5.568, 8.272, 23.852], [7.533, 0.843, 16.143], [5.737, 0.748, 13.022], [5.562, 4.384, 22.385], [5.434, 1.13, 16.705], [3.994, 3.097, 19.82], [3.062, 3.227, 15.443], [5.715, 5.238, 17.555], [5.554, 0.575, 23.9], [9.263, 9.376, 20.199], [1.906, 3.756, 20.097], [7.307, 1.721, 23.484], [8.958, 10.137, 17.034], [9.058, 9.634, 22.375], [4.083, 0.753, 14.112], [9.066, 5.828, 23.906], [3.817, 2.971, 21.896], [7.924, 3.026, 11.797], [3.815, 5.497, 22.092], [0.354, 8.016, 19.778], [7.616, 10.293, 12.474], [3.854, 4.382, 18.194], [0.373, 3.552, 14.918], [9.05, 3.018, 23.86], [7.305, 2.968, 21.899], [2.061, 9.639, 22.369], [9.067, 1.821, 20.132], [0.309, 5.496, 22.092], [2.142, 10.48, 18.525], [0.696, 1.437, 19.069], [3.624, 1.37, 15.854], [7.051, 4.015, 18.187], [3.563, 1.418, 18.65], [6.084, 4.803, 12.569], [2.023, 5.343, 18.396], [5.602, 9.626, 20.263], [0.307, 8.221, 21.892], [7.315, 6.975, 23.484], [7.336, 2.891, 19.768], [7.317, 8.219, 21.894], [9.653, 7.698, 16.016], [6.733, 5.114, 14.192], [9.189, 0.375, 13.069], [1.964, 4.166, 14.483], [7.372, 0.947, 18.45], [0.109, 2.934, 20.023], [9.295, 4.186, 20.195], [8.189, 4.108, 14.188], [9.079, 5.194, 16.478], [2.596, 6.995, 17.386], [3.26, 2.971, 10.633], [1.795, 5.877, 14.808], [6.514, 7.82, 15.669], [4.805, 7.584, 16.059], [2.475, 4.163, 12.803], [0.638, 4.028, 17.752], [6.85, 8.888, 11.33], [3.884, 9.329, 17.953], [6.933, 1.505, 14.354], [1.699, 7.18, 13.628], [4.983, 6.863, 18.489], [3.325, 7.272, 12.937], [9.969, 3.708, 16.443], [6.953, 6.881, 14.237]]}, "structure_after_r2SCAN": {"cell_angstrom": [10.5, 10.5, 29.0], "elements": "O O O O O O Si Si Si O O O Si O Si Si Si Si O O O O O Si O O O Si O O Si O O O Si O O O Si O O Si O O O O O Si Si O Si O O O O O Si O O Si O Si O Si Si Si O O Si O O O O Hf Hf O Hf Hf O O Hf O O O Hf O O O O O O O Hf O Hf O O O O O Hf Hf O O O Hf Hf Hf O Hf O Hf O O O Hf O Hf O O O O O Hf O O O O O Hf O O Hf O Hf O O O Hf O O Hf Hf O O Ge Ge Ge O Ge O O O O O O Ge O O O Ge O O Ge O O Ge O", "tags": "110011000000110100011000011101011011011011000001000010111000010101010111122221121222212121222121212221222112111121121212212111122212111111112212111111111111111111111111", "positions_angstrom": [[0.722, 6.728, 12.161], [3.689, 5.435, 10.641], [2.245, 6.961, 5.878], [9.739, 0.756, 5.091], [3.739, 0.548, 9.464], [9.798, 1.918, 12.958], [4.377, 3.445, 6.659], [8.325, 4.834, 6.44], [2.793, 5.748, 6.806], [3.972, 4.904, 6.027], [1.731, 2.239, 8.73], [9.006, 8.667, 5.419], [4.118, 7.566, 17.424], [5.209, 9.043, 12.416], [6.05, 4.673, 8.668], [8.989, 3.316, 12.829], [5.438, 9.182, 6.496], [8.047, 7.608, 6.216], [8.058, 1.578, 6.862], [1.249, 4.697, 10.496], [4.112, 7.908, 10.354], [2.16, 9.079, 7.629], [0.265, 2.458, 6.668], [9.608, 6.411, 8.451], [4.755, 3.789, 8.22], [6.585, 3.933, 9.968], [1.306, 8.441, 14.426], [1.182, 10.004, 11.184], [3.973, 8.956, 5.82], [9.851, 4.536, 12.24], [6.451, 1.424, 6.74], [5.464, 2.181, 11.815], [9.058, 2.132, 16.598], [10.213, 9.863, 7.298], [0.081, 5.547, 11.238], [1.606, 1.041, 10.98], [1.187, 9.284, 5.221], [5.672, 6.182, 9.114], [2.679, 4.294, 11.157], [9.506, 5.06, 7.552], [9.576, 6.088, 10.051], [9.058, 6.521, 16.967], [5.422, 9.258, 8.139], [1.712, 4.614, 7.278], [3.032, 2.526, 6.546], [6.487, 8.022, 6.089], [5.645, 2.652, 6.028], [4.146, 6.515, 9.532], [9.346, 2.083, 6.002], [3.34, 6.514, 8.119], [2.411, 8.58, 6.093], [6.914, 4.845, 7.286], [9.408, 10.387, 14.681], [8.411, 7.38, 7.825], [0.681, 9.427, 9.762], [10.417, 9.823, 12.146], [2.644, 1.664, 9.914], [0.404, 7.352, 8.222], [8.251, 6.157, 5.503], [1.647, 2.975, 7.3], [6.047, 0.08, 5.936], [3.794, 8.349, 11.897], [5.942, 1.275, 8.273], [6.426, 3.432, 11.496], [10.173, 9.781, 5.677], [5.252, 0.077, 9.096], [8.738, 3.546, 5.518], [6.108, 10.309, 10.433], [0.667, 8.96, 8.242], [5.826, 4.647, 15.561], [2.507, 9.31, 11.785], [6.872, 9.327, 15.476], [1.655, 6.244, 19.758], [2.144, 4.153, 22.246], [9.141, 4.147, 22.252], [0.392, 0.012, 21.954], [0.397, 6.737, 23.347], [5.5, 0.083, 18.62], [5.636, 1.6, 19.892], [7.395, 5.262, 21.967], [0.188, 9.274, 15.84], [7.395, 0.013, 21.961], [5.646, 5.593, 23.778], [0.376, 2.733, 21.763], [3.893, 1.484, 23.347], [9.719, 6.72, 18.419], [2.142, 0.344, 23.764], [2.011, 0.117, 16.343], [5.641, 2.781, 23.732], [1.972, 9.225, 20.101], [2.152, 8.037, 23.71], [3.911, 7.986, 21.759], [0.388, 1.485, 23.346], [7.374, 6.738, 16.943], [3.902, 6.739, 23.347], [0.581, 9.11, 17.976], [9.148, 8.034, 23.724], [5.663, 4.028, 20.171], [2.148, 5.597, 23.77], [2.136, 2.783, 23.713], [5.647, 9.398, 22.243], [9.442, 0.062, 18.764], [9.144, 0.339, 23.772], [3.897, 0.013, 21.952], [5.652, 8.035, 23.722], [7.634, 0.661, 16.038], [5.761, 0.63, 12.953], [5.647, 4.148, 22.255], [5.52, 0.931, 16.616], [4.065, 2.897, 19.681], [3.092, 3.056, 15.373], [5.826, 5.066, 17.499], [5.639, 0.338, 23.77], [9.342, 9.159, 20.1], [1.991, 3.548, 19.983], [7.391, 1.485, 23.354], [9.016, 9.932, 16.956], [9.143, 9.398, 22.245], [4.137, 0.616, 14.06], [9.15, 5.591, 23.776], [3.901, 2.734, 21.766], [7.915, 2.876, 11.722], [3.899, 5.261, 21.962], [0.438, 7.795, 19.65], [7.67, 10.147, 12.424], [3.946, 4.204, 18.091], [0.41, 3.384, 14.814], [9.135, 2.782, 23.73], [7.389, 2.732, 21.769], [2.145, 9.402, 22.239], [9.154, 1.622, 20.006], [0.394, 5.259, 21.961], [2.21, 10.28, 18.422], [0.793, 1.227, 18.978], [3.662, 1.211, 15.801], [7.143, 3.78, 18.057], [3.629, 1.241, 18.474], [6.07, 4.648, 12.536], [2.11, 5.149, 18.258], [5.698, 9.373, 20.121], [0.391, 7.984, 21.761], [7.4, 6.738, 23.354], [7.406, 2.655, 19.629], [7.401, 7.983, 21.764], [9.712, 7.555, 15.927], [6.764, 4.954, 14.129], [9.25, 0.264, 13.006], [2.001, 4.018, 14.417], [7.442, 0.737, 18.365], [0.202, 2.738, 19.886], [9.375, 3.98, 20.073], [8.205, 3.935, 14.121], [9.146, 5.034, 16.363], [2.679, 6.822, 17.294], [3.313, 2.943, 10.584], [1.849, 5.724, 14.792], [6.584, 7.659, 15.565], [4.874, 7.474, 15.961], [2.498, 4.085, 12.746], [0.706, 3.833, 17.645], [6.843, 8.851, 11.27], [3.964, 9.154, 17.871], [7.002, 1.358, 14.26], [1.755, 7.013, 13.593], [5.057, 6.704, 18.409], [3.383, 7.174, 12.921], [10.022, 3.539, 16.341], [7.022, 6.712, 14.147]]}, "run_times": ["melt and quench of 2 cells with the learned potential PET-MAD, 64 runs (168 atoms): 2,081 to 5,471 s each on 4 vCPUs (AMD EPYC, Intel Xeon).", "r²SCAN relaxation, 127 runs (168 atoms): 105 to 749 s each on 16 vCPUs (AMD EPYC, Intel Xeon).", "HSE06 single point, 4 runs (168 atoms): 431 to 1,491 s each on 16 vCPUs (AMD EPYC, Intel Xeon)."]}